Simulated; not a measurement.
{"formula": "Pd5In3", "space_group": "Pbam", "property": "surface energy and work function", "of": {"face": "(0 1 0)", "termination": "half a plane of PdIn, with Pd at 1.22 Å beneath it as cut"}, "method": {"name": "r²SCAN on a slab", "program": "dft", "known_error": "In our r²SCAN tests, work functions were 0.2 eV too low on average and up to 0.7 (37 faces of 16 crystals), and five elements' mean surface energies within 21% of measurement; compounds' are untested."}, "notes": ["The surface stress is rough: in our test on one face of a metal, it went from 0.8 to 1.9 N/m with the mesh and the thickness.", "The cut leaves half of one plane on each side, and a face that ends in a whole plane can have very different values.", "The cut breaks 29.2 Pd–In (2.69 to 2.90 Å), 12.5 Pd–Pd (2.88 to 2.98 Å) and 8.3 In–In (3.22 Å) bonds per nm², for the two new faces together.", "The slab is bare and stoichiometric. A learned potential (PET-OMat) chose its cut and starting positions, from which r²SCAN relaxed it. A reconstruction may have been missed, and no other thickness was tried."], "values": {"surface_energy_J_per_m2": 1.29, "work_function_eV": 4.42, "tensile_surface_stress_averaged_over_directions_N_per_m": 2.2, "outer_atoms_move_out_from_slab_middle_A": {"Pd": -0.35, "In": -0.01}}, "structure": {"cell": {"a": 5.656, "b": 11.147, "c": 4.243}, "sites": [["Pd", "2a", 0, 0, 0], ["Pd", "4g", 0.0684, 0.256, 0], ["Pd", "4h", 0.1984, 0.6093, 0.5], ["In", "2c", 0, 0.5, 0], ["In", "4h", 0.1779, 0.8572, 0.5]], "relaxed_in": "r²SCAN", "starting_structure": "a calculated one from the Materials Project", "slab": {"atoms": 32, "thickness_A": 11.1, "surface_cell": {"a": 5.66, "b": 8.49, "gamma": 90.0}}}, "ground_state": {"method": "r²SCAN", "program": "dft", "energy_above_hull_meV_per_atom": 0, "magnetic_order": "none"}, "notes_on_the_results": {"notes": ["Another cut of this face gives 1.28 J/m², as the mean of its two sides."]}, "run_times": {"this_property": ["The learned potential PET-OMat, first guess at the structure, which DFT may not use (16 atoms): 9 s on 4 vCPUs (AMD EPYC).", "The learned potential PET-OMat, screening and relaxations of candidate slabs, 3 runs (at most 112 atoms): from 46 s (1 face) to 2.7 min (14 faces) on 16 vCPUs (AMD EPYC), summing to 4.3 min.", "r²SCAN relaxation in a fixed cell, 4 runs (cell with vacuum): from 20 s (16 atoms, 63 k-points, 4 steps) to 2.7 min (80 atoms, 16 k-points, 4 steps) on 16 vCPUs (AMD EPYC), summing to 4.6 min.", "r²SCAN single point, 8 runs: from 22 s (16 atoms, 780 k-points) to 1.8 min (80 atoms, 30 k-points, cell with vacuum) on 16 vCPUs (AMD EPYC), summing to 6.0 min.", "Together these used 4.0 vCPU-hours.", "These runs were for 4 cuts of its faces together."]}}